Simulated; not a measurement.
{"formula": "NiGa", "space_group": "C2/m", "property": "orbital make-up of the electronic states", "method": {"name": "r²SCAN, with Löwdin's projections of the states", "program": "our DFT code", "known_error": "In our tests on 61 crystals, our DFT code and VASP agreed within 0.05 eV on a centre and 1 point on a share nine times in ten, but another choice of orbitals often changes a share by 10 to 60% of itself, and typically moves a centre by 0.1 eV, or by 0.3 for an early metal's d and 0.7 for a metal's p."}, "notes": ["Our DFT code projects the states on free atoms' orbitals, made orthogonal by Löwdin's method, and our own script averages over energy, so counts and shares are approximate.", "A shell's centre is the mean energy of the middle 80% of its filled states, over all its element's atoms, and its marks are the means around their 10% and 90% points. Its count includes its share of the bonds, so a formally empty shell has one too.", "Energies are from the Fermi level, and states are counted down to −12 eV, or −17 for Ga 4s and Ga 4p. A shell may have gaps between its marks, so its centre is a mean and needn't be a level. Weight in a distant band can pull a mark far out, and the centre too.", "Densities of states are of both spins, and are converged to about 5%, except beside narrow peaks and in dips. Those at the Fermi level are averaged over about 0.1 eV, so beside a steep edge they take in its tail.", "The rest of the states lies in shells that aren't named, such as most elements' outer s, or in no orbital, as between the atoms. Most metals' empty p shells aren't projected on, so their neighbours' counts and shares take in part of that weight."], "structure": {"cell": {"a": 11.572, "b": 3.955, "c": 6.655, "beta": 123.06}, "sites": [["Ni", "2a", 0, 0, 0], ["Ni", "4i", 0.1026, 0, 0.4464], ["Ni", "4i", 0.2558, 0, 0.2773], ["Ga", "2d", 0, 0.5, 0.5], ["Ga", "4i", 0.1553, 0, 0.8536], ["Ga", "4i", 0.3735, 0, 0.7534]], "relaxed_in": "r²SCAN", "starting_structure": "a calculated one from the Open Quantum Materials Database"}, "values": {"filled_shells": {"Ni 3d": {"electrons_per_atom": 8.9, "centre_eV": -2.1, "lower_mark_eV": -3.8, "upper_mark_eV": -0.9}, "Ga 4s": {"electrons_per_atom": 1.2, "centre_eV": -7.01, "lower_mark_eV": -10.2, "upper_mark_eV": -2.9}, "Ga 4p": {"electrons_per_atom": 2.3, "centre_eV": -4.12, "lower_mark_eV": -8.7, "upper_mark_eV": -1.0}}, "states_at_the_fermi_level_per_eV_per_atom": 0.42, "mean_states_per_eV_per_atom_in_ranges_from_the_fermi_level": {"−1.5 to 0 eV": 1.07, "−0.3 to 0 eV": 0.41, "0 to 0.3 eV": 0.41, "0 to 1.5 eV": 0.31}, "shares_at_the_fermi_level_percent": {"Ni 3d": 63, "Ga 4p": 28, "Ga 4s": 5, "the rest": 5}, "states_at_the_fermi_level_per_eV_per_atom_of_its_element": {"Ni 3d": 0.52, "Ga 4s": 0.04, "Ga 4p": 0.23}}, "ground_state": {"method": "r²SCAN", "program": "our DFT code", "energy_above_hull_meV_per_atom": 10, "magnetic_order": "none"}, "notes_on_the_results": {"notes": ["Within 1.5 eV of the Fermi level the density of states, per eV and atom and averaged over about 0.1 eV, is highest (2.04) at −1.45 eV. Within 1.5 eV of the Fermi level it is lowest (0.22) at the upper end of that range.", "The remaining notes are on the crystal's structure and ground state.", "The crystal lies 10 meV per atom above another structure of this formula, one built by analogy with a form of NiIn, in space group P6/mmm."]}, "run_times": {"this_property": ["Our DFT code, r²SCAN single point with density of states (10 atoms, 11×11×11 k-mesh, 19×19×19 k-mesh for the density of states): 2.8 min on 16 vCPUs (Intel Xeon)."]}}